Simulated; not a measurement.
{"formula": "Ac2GeBr2", "space_group": "P-3m1", "property": "spin–orbit splittings at the band edges", "method": {"name": "r²SCAN with spin–orbit coupling", "program": "dft", "known_error": "In our tests on 11 semiconductors with no atom heavier than tellurium, r²SCAN's split-off energies were typically 5% under the measured ones (in Carrier and Wei, arXiv:cond-mat/0403409), while its gaps are usually too narrow, and its spin splittings have had only one test against measurement (Sakano et al., arXiv:1205.3005)."}, "notes": ["The bands, and so the gap, were made self-consistent with spin–orbit coupling, with no atom moved.", "The crystal has an inversion, which with time reversal keeps every level twofold, so no band's spins are split."], "caution": "The crystal's structure or ground state is in some doubt; see the notes after the results.", "structure": {"cell": {"a": 4.63, "c": 9.725}, "sites": [["Ac", "2d", "1/3", "2/3", 0.1788], ["Ge", "1a", 0, 0, 0], ["Br", "2d", "1/3", "2/3", 0.6399]], "relaxed_in": "r²SCAN+rVV10", "starting_structure": "a calculated one from the Alexandria database"}, "values": {"r²SCAN_gap_without_the_coupling_eV": 0.73, "r²SCAN_gap_with_the_coupling_eV": 0.67, "valence_top_at": "L", "conduction_bottom_at": "M", "valence_spin_splitting_meV": 0, "valence_spin_splitting_coefficient_α_eV_Å": 0, "conduction_spin_splitting_meV": 0, "conduction_spin_splitting_coefficient_α_eV_Å": 0}, "ground_state": {"method": "r²SCAN+rVV10", "program": "dft", "energy_above_hull_meV_per_atom": 0, "magnetic_order": "none"}, "notes_on_the_results": {"notes": ["Without the coupling, neither edge is a threefold level that lies clear of the other bands, so no split-off energy is given.", "The remaining notes are on the crystal's structure and ground state.", "The crystal's relaxation began in space group C2/m with 5 atoms in the primitive cell, and ended within 0.03 Å of the higher symmetry of space group P-3m1.", "At its size, the gap in r²SCAN+rVV10 is typically 20 to 40% too narrow, by our tests, and can be under half the real one."]}, "run_times": {"this_property": ["r²SCAN single point, 2 runs (5 atoms): 10 s (50 k-points) and 25 s (192 k-points) on 4 vCPUs (Intel Xeon).", "r²SCAN single point with band energies, 3 runs (5 atoms, 120 k-points): from 26 s (bands at 30 k-points) to 35 s (bands at 219 k-points) on 4 vCPUs (Intel Xeon), summing to 90 s.", "r²SCAN+SOC single point with band energies (5 atoms, 96 k-points, with a search for the band edges over many further k-points): 2.7 min on 16 vCPUs (Intel Xeon).", "Together these used 52 vCPU-minutes."]}}